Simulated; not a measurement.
{"formula": "Ba2OClF", "space_group": "P3m1", "property": "orbital make-up of the electronic states", "method": {"name": "r²SCAN+rVV10, with Löwdin's projections of the states", "program": "our DFT code", "known_error": "In our tests on 61 crystals, our DFT code and VASP agreed within 0.05 eV on a centre and 1 point on a share nine times in ten, but another choice of orbitals often changes a share by 10 to 60% of itself, and typically moves a centre by 0.1 eV, or by 0.3 for an early metal's d and 0.7 for a metal's p."}, "notes": ["Our DFT code projects the states on free atoms' orbitals, made orthogonal by Löwdin's method, and our own script averages over energy, so counts and shares are approximate.", "A shell's centre is the mean energy of the middle 80% of its filled states, over all its element's atoms, and its marks are the means around their 10% and 90% points. Its count includes its share of the bonds, so a formally empty shell has one too.", "What a shell has below the lowest energy that is counted, as in the 2s bands of N, O and F, is left out, so its count can be short.", "Energies are from the valence-band top, and states are counted down to −12 eV, or −17 for Ba 5p. A shell may have gaps between its marks, so its centre is a mean and needn't be a level. Weight in a distant band can pull a mark far out, and the centre too.", "The shares of the highest filled and the lowest empty state are means over any states that are degenerate with them. Those within 0.3 eV can differ, since a flatter band nearby can outweigh that state.", "The empty d shell of Ba is projected on for the shares, and not for the counts.", "The d shell of Ba is wide enough to take in part of the neighbours' states, so its weight in the filled states can be too high.", "These states are calculated without spin–orbit coupling, which would split Ba 5p.", "The remaining notes are on the crystal's structure and ground state.", "The gap in r²SCAN+rVV10 is typically 20 to 30% too narrow, by our tests."], "caution": "Some of these results are doubtful; see the notes after them.", "structure": {"cell": {"a": 4.368, "c": 7.459}, "sites": [["Ba", "1a", 0, 0, 0], ["Ba", "1b", "1/3", "2/3", 0.4254], ["O", "1a", 0, 0, 0.3271], ["Cl", "1c", "2/3", "1/3", 0.7261], ["F", "1b", "1/3", "2/3", 0.062]], "relaxed_in": "r²SCAN+rVV10", "starting_structure": "a calculated one from the Alexandria database"}, "values": {"filled_shells": {"Ba 5p": {"electrons_per_atom": 6.0, "centre_eV": -10.97, "lower_mark_eV": -11.5, "upper_mark_eV": -9.7}, "O 2p": {"electrons_per_atom": 5.5, "centre_eV": -0.36, "lower_mark_eV": -1.1, "upper_mark_eV": -0.1}, "Cl 3p": {"electrons_per_atom": 5.8, "centre_eV": -3.03, "lower_mark_eV": -3.4, "upper_mark_eV": -2.8}, "F 2p": {"electrons_per_atom": 5.8, "centre_eV": -4.38, "lower_mark_eV": -5.3, "upper_mark_eV": -3.9}}, "shares_within_0.3_eV_of_the_valence_band_top_percent": {"O 2p": 82, "Ba 5d": 11, "Cl 3p": 1, "the rest": 6}, "shares_within_0.3_eV_of_the_conduction_band_bottom_percent": {"Ba 5d": 7, "Cl 3p": 1, "O 2p": 1, "the rest": 90}, "shares_of_the_highest_filled_state_percent": {"O 2p": 87, "Ba 5d": 5, "F 2p": 1, "the rest": 7}, "shares_of_the_lowest_empty_state_percent": {"Ba 5d": 4, "the rest": 95}}, "ground_state": {"method": "r²SCAN+rVV10", "program": "our DFT code", "energy_above_hull_meV_per_atom": 20, "magnetic_order": "none"}, "notes_on_the_results": {"notes": ["The highest energy at which Ba 5p holds most of the states is −10.03 eV, and the next band begins 5.35 eV above that.", "The rest of the states lies in shells that aren't named, such as most elements' outer s, or in no orbital, as between the atoms. At the conduction-band bottom it is so large that the named shells are a poor description. Most metals' empty p shells aren't projected on, so their neighbours' counts and shares take in part of that weight."]}, "run_times": {"this_property": ["Our DFT code, r²SCAN+rVV10 single point with density of states, 2 runs (5 atoms, 196 k-points, 1,800-point k-mesh for the density of states): 7 to 12 s each on 16 vCPUs.", "Of these, the runs added for the analysis of the shells (methods run: r²SCAN+rVV10) used 1.9 vCPU-minutes.", "Of these, the runs added for the analysis of the band edges (methods run: r²SCAN+rVV10) used 3.2 vCPU-minutes.", "A calculation may also rest on runs that weren't added for it."]}}